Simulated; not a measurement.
{"formula": "LiSr6Tl", "space_group": "I4/mmm", "property": "relaxed structure and formation energy", "method": {"name": "r²SCAN", "program": "our DFT code", "known_error": "On alloys and other crystals with few anions or none in our tests, it missed measured formation enthalpies by 0.05 eV per atom and volumes by 1.5% on average. Its competing phases and elements may have used any of our builds. Put on one zero, their energies agreed within 0.13 meV per atom in nine of ten, but about one magnetic run in fifty ended in another state."}, "notes": ["A learned potential took the relaxation's first steps, and DFT finished it. No distortion of lower symmetry was looked for, except any that an order of spins or orbitals brings, so the crystal may be unstable against one.", "The values with spin–orbit coupling rest on a further run, with no atom moved and the spins started along c. All the others leave it out. In our tests on six compounds, our DFT code and VASP differed by 0.01 eV per atom on average in the coupling's effect on the formation energy.", "The hull is built from a list of measured and predicted phases of these elements, in the same method. Most of those were relaxed by a learned potential and then loosely by DFT, which in a few left the potential's cell as it was.", "Without spin–orbit coupling, which lowers free atoms of Tl, Pb, Bi and Po, the cohesive energy is too high.", "The states at the Fermi level are averaged over about 0.1 eV.", "A label such as Sr1 counts that element's sites, in the structure's order.", "The formation energy is relative to bcc Li, fcc Sr (ferromagnetic in r²SCAN, unlike the real metal; the moments lower that metal by about 8 meV per Sr atom) and hcp Tl.", "Our list of phases has no other structure of this formula, so none was compared."], "caution": "Some of these results are doubtful; see the notes after them.", "structure": {"cell": {"a": 5.819, "c": 21.509}, "sites": [["Li", "2a", 0, 0, 0], ["Sr", "4e", 0, 0, 0.2506], ["Sr", "8g", 0, 0.5, 0.0942], ["Tl", "2b", 0, 0, 0.5]], "relaxed_in": "r²SCAN", "before_relaxation": {"source": "a calculated one from the Alexandria database", "space_group": "I4/mmm", "cell": {"a": 5.897, "c": 20.619}, "sites": [["Li", "2a", 0, 0, 0], ["Sr", "4e", 0, 0, 0.2494], ["Sr", "8g", 0, 0.5, 0.0968], ["Tl", "2b", 0, 0, 0.5]]}}, "values": {"formation_energy_eV_per_atom": -0.147, "energy_above_hull_meV_per_atom": 18, "cohesive_energy_eV_per_atom": 1.95, "band_gap_eV": 0.0, "states_at_fermi_level_per_eV_per_atom": 0.45, "unenhanced_sommerfeld_coefficient_mJ_per_K2_per_mol_of_atoms": 1.06, "density_g_per_cm3": 3.36, "volume_Å3_per_atom": 45.52, "magnetic_order": "antiferromagnetic", "kind_of_order_is_decided_in_this_method": true, "net_moment_μB_per_formula_unit": 0.0, "formation_energy_with_spin_orbit_eV_per_atom": -0.16, "band_gap_with_spin_orbit_eV": 0.0, "states_at_fermi_level_with_spin_orbit_per_eV_per_atom": 0.5, "dimensions_of_bonding": 3, "is_polar": false, "nearest_neighbours_Å": {"Li–Sr": 3.55, "Sr–Tl": 3.55, "Sr–Sr": 4.05}, "neighbours": {"Li": "8 Sr at 3.55 Å [cube]", "Sr1": "12 Sr (4 at 4.11, 4 at 4.43 and 4 at 4.45 Å) [cuboctahedron]", "Sr2": "2 Li at 3.55 Å, 2 Tl at 3.55 Å and 9 Sr at 4.05 to 4.45 Å", "Tl": "8 Sr at 3.55 Å [cube]"}, "energy_above_that_mixture_meV_per_atom": 18}, "notes_on_the_results": {"notes": ["The relaxed crystal is itself among the listed phases, one from Alexandria.", "DFT often gives a metal weak moments that the real one lacks, so this one's may not be real."]}, "run_times": {"relaxation_and_ground_state": ["The learned potential PET-MAD, first guess at the structure, which DFT may not use (8 atoms): 20 s on 4 vCPUs (Intel Xeon).", "Our DFT code, r²SCAN single point, 6 runs: from 12 s (8 atoms, 100 k-points, light settings) to 89 s (16 atoms, 50 k-points, spin-polarised, light settings) on 4 vCPUs (Intel Xeon), summing to 5.2 min.", "Our DFT code, r²SCAN single point, 2 runs (16 atoms, spin-polarised, light settings): 45 s (64 k-points) and 49 s (72 k-points) on 16 vCPUs (Intel Xeon).", "Our DFT code, r²SCAN relaxation, 4 runs (spin-polarised): from 37 s (16 atoms, 50 k-points, 5 steps) to 46 s (8 atoms, 243 k-points, 4 steps) on 16 vCPUs (Intel Xeon), summing to 2.7 min.", "Our DFT code, r²SCAN single point with band energies (16 atoms, 144 k-points, bands at 76 k-points, spin-polarised): 83 s on 16 vCPUs (Intel Xeon).", "Our DFT code, r²SCAN single point with density of states (16 atoms, 36 k-points, 288-point k-mesh for the density of states, spin-polarised): 23 s on 16 vCPUs (Intel Xeon).", "Our DFT code, r²SCAN+SOC single point with density of states (16 atoms, 36 k-points, 288-point k-mesh for the density of states): 2.7 min on 16 vCPUs (Intel Xeon).", "Together these used 2.7 vCPU-hours."]}}